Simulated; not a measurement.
{"formula": "MoPdPt6", "space_group": "P4/mmm", "property": "plasma frequency and Fermi velocity", "method": {"name": "r²SCAN", "program": "The DFT code and BoltzTraP2 26.3.1", "known_error": "In our tests on 28 metals, its plasma frequencies missed the measured ones by 13% in the median and were mostly too high, most of all in the magnets Fe and FeSn, at 1.7 and 2.6 times the measured."}, "notes": ["BoltzTraP2 interpolated the bands from 405 irreducible k-points. The sums over the Fermi surface are at 300 K, without spin–orbit coupling. The plasma frequency is Drude's, unscreened. All electrons are taken to have one mean free path λ, which isn't calculated. Correlations that make electrons heavier are left out."], "structure": {"cell": {"a": 3.932, "c": 7.851}, "sites": [["Mo", "1a", 0, 0, 0], ["Pd", "1b", 0, 0, 0.5], ["Pt", "1c", 0.5, 0.5, 0], ["Pt", "1d", 0.5, 0.5, 0.5], ["Pt", "4i", 0, 0.5, 0.2424]], "relaxed_in": "r²SCAN", "starting_structure": "a calculated one from the Alexandria database"}, "values": {"plasma_frequency_eV": 4.25, "rms_fermi_velocity_1e5_m_per_s": 3.59, "resistivity_times_mean_free_path_1e-16_ohm_m2": 11.3, "lowest_plasma_frequency_eV": 2.57, "highest_plasma_frequency_eV": 4.88, "resistivity_times_mean_free_path_along_best_axis_1e-16_ohm_m2": 8.82, "resistivity_times_mean_free_path_along_worst_axis_1e-16_ohm_m2": 25.5}, "ground_state": {"method": "r²SCAN", "program": "dft", "energy_above_hull_meV_per_atom": 0, "magnetic_order": "none"}, "notes_on_the_results": {"notes": ["The plasma frequency is 4.88 eV in the ab plane and 2.57 along c, with a root mean square of 4.25. On their own k-mesh, these sums have 0.81 states per eV and atom at the Fermi level.", "The resistivity times λ is 8.82 × 10⁻¹⁶ Ω m² in the ab plane and 25.5 along c, with a harmonic mean of 11.3."]}, "run_times": {"this_property": ["r²SCAN single point with band energies, 2 runs (8 atoms, 384 k-points): 15 s (bands at 72 k-points) and 22 s (bands at 168 k-points) on 4 vCPUs (AMD EPYC).", "r²SCAN single point with band energies, 3 runs (8 atoms, 384 k-points): from 13 s to 13 s (both of those: bands at 320 k-points) on 16 vCPUs (AMD EPYC), summing to 39 s.", "BoltzTraP2, band interpolation and Boltzmann transport, 3 runs (8 atoms, 9 bands): from 4 s (72 irreducible k-points) to 6 s (405 irreducible k-points) on 4 vCPUs (Intel Xeon), summing to 15 s.", "Together these used 14 vCPU-minutes."]}}